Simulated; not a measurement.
{"material": "amorphous As₃₃Ge₃₂Te₃₅", "family": "selector and phase-change alloys", "design": {"base": "Te", "second": "As", "second_percent": 33, "third": "Ge", "third_percent": 32, "fourth": null, "fourth_percent": 0}, "nominal_atomic_percent": {"As": 33.0, "Ge": 32.0, "Te": 35.0}, "method": "One cell of this glass, which learned potentials quenched from the melt and DFT then relaxed. One cell's values scatter about the glass's. The melts were cooled under a load, which was chosen to bring six trial glasses near their measured densities. So fast a quench leaves more disorder than a real glass has, and the composition may really crystallise or unmix. VASP then calculated the cells in r²SCAN+rVV10 at one k-point, without spin. A cell counts as relaxed if no force is over 0.15 eV/Å. A learned potential proposes how the ions follow a strain or a field, and directions in which it slides are pinned. That can leave one cell's modulus a fifth too high. The moduli are Voigt's averages, an upper bound. Neighbours are counted within 0.4 Å of the sum of their covalent radii but not across four-membered rings, and their means are over the atoms. The mean bond length averages each kind of bond's median. The formation energy is from the elements' crystals and molecules, whose runs had their own cutoff and k-meshes, with no correction. The electrons' responses are plain r²SCAN's. The spectrum is of independent electrons on a finer mesh, with the empty bands raised by HSE06's shift. Tauc's line is fitted where α is 100,000 to 400,000 per cm. The index is at 1550 nm, from that spectrum alone. The index leaves out the defects' absorption, below the Tauc gap or under 0.25 eV in r²SCAN. A nearly gapless cell's index can be a fifth from the others'.", "check_against_measurements": {"summary": "Against measurements on chalcogenide films and glasses, this method's mean error, and its root-mean-square error in a change, were: density 3% low and 4% (32 cases, and 1 with no value); Young's modulus 14% low and 20% (32 cases); index 7% high and 11% (18 cases); dielectric constant κ 4% high and 24% (8 cases, and 2 with no value); Tauc gap 22% low and 29% (27 cases). Over amorphous materials of all sorts, they were 1% high and 2% for 50 bond lengths, and 1% high and 13% for 53 coordination numbers. Between like materials the Tauc gap did no better than predicting no change. There were too few cases to judge dielectric constant κ. No formation energy or thermal conductivity was compared.", "properties": {"density": {"bar": "met", "least_change_taken_as_resolved": "10%"}, "Young's modulus": {"bar": "missed, with an error in a change of 20%, against a bar of 13% and 44% for predicting no change", "least_change_taken_as_resolved": "22%"}, "refractive index": {"bar": "missed, with an error in a change of 11%, against a bar of 3.5% and 22% for predicting no change", "least_change_taken_as_resolved": "13%"}, "mean bond length": {"bar": "missed, with an error in a change of 2.7% among films, against a bar of 2% and 22% for predicting no change", "least_change_taken_as_resolved": "4%"}, "mean coordination number": {"bar": "missed, with an error in a change of 13% (15% among films), against a bar of 10% and 69% for predicting no change", "least_change_taken_as_resolved": "17%"}}, "failed": {"Tauc gap, between like materials": "an error in a change of 29%, against a bar of 9% and 24% for predicting no change"}}, "atoms_in_the_cell": {"As": 34, "Ge": 33, "Te": 36}, "density_g_per_cm3": 5.244, "youngs_modulus_gpa": 29.798, "mean_coordination": 3.029, "mean_bond_length_angstrom": 2.59, "formation_energy_ev_per_atom": 0.093, "refractive_index": 4.375, "tauc_gap_ev": 0.366, "bulk_modulus_gpa": 24.933, "shear_modulus_gpa": 11.453, "hse06_gap_between_levels_at_gamma_ev": 0.617, "failures": ["It gave no response to a field. Its gap in r²SCAN is under 0.25 eV, which is too narrow for a finite field."], "structure_from_the_learned_potential": {"cubic_cell_side_angstrom": 14.488, "positions_angstrom": {"As": [[13.727, 0.695, 3.156], [8.396, 4.188, 4.208], [3.729, 12.223, 14.344], [13.091, 13.92, 11.573], [7.859, 14.477, 3.103], [11.132, 6.798, 4.082], [9.542, 0.708, 14.376], [10.736, 3.69, 1.713], [3.345, 8.3, 13.868], [10.85, 2.779, 13.926], [10.026, 0.977, 3.679], [6.613, 7.022, 12.405], [5.299, 10.87, 11.663], [9.667, 8.185, 7.714], [14.261, 0.521, 9.674], [2.803, 2.653, 9.825], [7.326, 1.998, 1.718], [9.704, 5.756, 7.451], [9.505, 8.022, 2.631], [0.349, 7.412, 13.768], [6.193, 3.2, 3.632], [9.617, 14.172, 12.112], [8.188, 7.975, 10.775], [11.681, 13.747, 3.024], [1.582, 2.211, 5.755], [6.783, 1.176, 5.032], [0.102, 12.942, 0.517], [14.198, 0.513, 5.606], [11.451, 13.745, 0.538], [7.27, 14.255, 11.254], [0.569, 10.605, 11.566], [5.991, 12.939, 0.589], [13.74, 9.605, 13.424], [9.182, 11.774, 12.733]], "Ge": [[1.618, 3.502, 7.836], [8.27, 7.157, 14.351], [1.953, 2.168, 12.815], [3.16, 11.153, 6.703], [5.621, 9.041, 13.306], [5.473, 4.144, 7.469], [7.692, 9.376, 6.509], [14.254, 12.825, 8.323], [13.928, 4.145, 8.821], [12.288, 1.688, 6.452], [10.271, 0.41, 6.062], [10.816, 5.709, 11.871], [3.82, 7.072, 1.493], [0.323, 6.728, 11.421], [12.551, 2.111, 8.8], [1.94, 5.323, 1.609], [7.731, 6.43, 3.331], [2.909, 0.36, 6.876], [14.332, 3.925, 1.218], [9.3, 5.185, 9.836], [6.819, 12.432, 12.808], [0.515, 10.531, 0.8], [0.639, 12.91, 12.578], [13.206, 12.301, 5.986], [5.577, 0.904, 0.309], [3.173, 1.589, 0.46], [3.684, 4.816, 10.765], [13.099, 7.262, 2.688], [7.559, 5.1, 6.34], [2.988, 10.123, 0.965], [1.291, 9.126, 4.633], [12.759, 2.976, 2.909], [11.077, 8.658, 5.742]], "Te": [[5.676, 11.954, 6.186], [7.102, 9.627, 0.879], [12.811, 7.767, 10.049], [0.707, 6.218, 3.884], [9.738, 11.702, 0.797], [10.197, 8.312, 12.469], [3.821, 4.546, 13.341], [6.281, 7.34, 5.36], [4.548, 14.193, 4.768], [12.576, 5.946, 0.33], [6.136, 5.715, 1.349], [2.738, 2.992, 2.643], [2.918, 8.631, 6.873], [14.249, 4.212, 11.379], [10.119, 2.539, 9.815], [6.1, 5.238, 9.75], [2.804, 14.165, 11.962], [2.391, 13.706, 1.591], [2.286, 12.203, 8.966], [3.224, 5.159, 6.531], [6.056, 1.776, 12.371], [9.327, 10.153, 4.371], [12.196, 3.96, 5.29], [13.349, 9.623, 6.572], [8.415, 1.709, 7.379], [12.867, 11.504, 10.32], [13.265, 9.881, 2.643], [2.546, 7.082, 10.146], [10.566, 12.546, 7.085], [13.466, 6.448, 7.712], [4.814, 1.69, 8.395], [3.849, 9.156, 3.221], [14.047, 1.745, 14.192], [8.828, 4.36, 13.249], [1.708, 12.051, 4.784], [7.112, 10.213, 9.898]]}}, "structure_relaxed_by_dft": {"cubic_cell_side_angstrom": 14.455, "positions_angstrom": {"As": [[13.673, 0.81, 3.02], [8.463, 4.211, 4.153], [3.699, 12.208, 14.322], [13.027, 13.949, 11.467], [7.881, 0.025, 3.08], [11.071, 6.84, 4.079], [9.412, 0.648, 14.455], [10.596, 3.85, 1.583], [3.25, 8.182, 13.725], [10.719, 2.692, 13.894], [10.062, 1.013, 3.637], [6.646, 6.9, 12.396], [5.235, 10.736, 11.67], [9.639, 8.225, 7.771], [14.352, 0.602, 9.704], [2.789, 2.647, 9.771], [7.29, 2.035, 1.695], [9.734, 5.797, 7.481], [9.478, 8.076, 2.626], [0.174, 7.437, 13.778], [6.204, 3.248, 3.662], [9.532, 14.139, 12.162], [8.211, 7.858, 10.756], [11.694, 13.732, 3.006], [1.505, 2.217, 5.677], [6.795, 1.214, 4.985], [0.061, 12.969, 0.519], [14.129, 0.527, 5.455], [11.384, 13.687, 0.535], [7.199, 14.162, 11.244], [0.493, 10.576, 11.546], [5.976, 12.849, 0.641], [13.537, 9.617, 13.378], [9.159, 11.713, 12.704]], "Ge": [[1.593, 3.478, 7.783], [8.272, 7.154, 14.373], [1.973, 2.221, 12.928], [3.386, 11.063, 6.813], [5.57, 8.895, 13.271], [5.461, 4.153, 7.416], [7.634, 9.388, 6.483], [0.052, 12.911, 8.297], [13.917, 4.18, 8.803], [12.265, 1.696, 6.398], [10.247, 0.391, 6.031], [10.836, 5.688, 11.955], [3.683, 6.928, 1.36], [0.318, 6.736, 11.441], [12.588, 2.113, 8.751], [1.841, 5.211, 1.85], [7.684, 6.449, 3.298], [2.92, 0.356, 6.738], [14.102, 4.119, 1.143], [9.274, 5.156, 9.886], [6.762, 12.313, 12.809], [0.417, 10.538, 0.759], [0.57, 12.907, 12.538], [13.471, 12.329, 5.954], [5.564, 0.853, 0.34], [3.203, 1.573, 0.569], [3.697, 4.825, 10.729], [13.12, 7.3, 2.653], [7.645, 5.02, 6.341], [2.864, 10.064, 0.833], [1.316, 9.059, 4.741], [12.575, 3.06, 2.859], [10.99, 8.671, 5.745]], "Te": [[5.93, 11.752, 6.186], [7.055, 9.547, 0.857], [12.788, 7.782, 10.045], [0.74, 6.184, 4.094], [9.825, 11.558, 0.76], [10.153, 8.305, 12.488], [3.82, 4.526, 13.299], [6.29, 7.283, 5.411], [4.625, 14.17, 4.712], [12.297, 5.941, 0.143], [6.038, 5.661, 1.316], [2.902, 2.983, 2.766], [3.03, 8.551, 6.944], [14.272, 4.192, 11.374], [10.151, 2.49, 9.781], [6.11, 5.216, 9.712], [2.693, 14.19, 11.876], [2.347, 13.669, 1.646], [2.512, 12.186, 9.041], [3.183, 5.066, 6.362], [5.98, 1.714, 12.331], [9.217, 10.199, 4.366], [12.192, 4.011, 5.275], [13.293, 9.596, 6.538], [8.436, 1.786, 7.347], [12.89, 11.57, 10.138], [13.426, 9.98, 2.836], [2.524, 7.06, 10.083], [10.633, 12.485, 6.944], [13.455, 6.497, 7.699], [4.786, 1.692, 8.35], [3.713, 8.998, 3.076], [13.976, 1.859, 14.227], [8.753, 4.28, 13.078], [1.818, 11.965, 4.913], [6.984, 10.005, 9.86]]}}, "run_times": ["melt and quench on a learned NEP in LAMMPS, and an anneal on PET-MAD-S 1.6, 6 runs (97 to 103 atoms): 921 to 1,057 s each on 4 vCPUs (AMD EPYC, Intel Xeon).", "r²SCAN+rVV10 relaxation in VASP, 6 runs (97 to 103 atoms): 532 to 2,332 s each on 16 vCPUs (AMD EPYC).", "r²SCAN response to a field in VASP, with no result, 3 runs: 132 to 6,334 s each on 16 vCPUs (AMD EPYC).", "r²SCAN+rVV10 elastic constants in VASP, 6 runs (97 to 103 atoms): 963 to 1,426 s each on 16 vCPUs (AMD EPYC, Intel Xeon).", "HSE06 levels in VASP, 4 runs (97 to 103 atoms): 159 to 206 s each on 16 vCPUs (AMD EPYC, Intel Xeon).", "r²SCAN optical spectrum in VASP, 4 runs (97 to 103 atoms): 483 to 987 s each on 16 vCPUs (AMD EPYC).", "r²SCAN response to a field in VASP (97 atoms): 2,570 s on 16 vCPUs (AMD EPYC).", "r²SCAN+rVV10 force constants in VASP (97 atoms): 1,935 s on 16 vCPUs (AMD EPYC)."]}